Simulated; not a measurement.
{"series": "Knocking Cl, kicked with any ligands of its own, off a rearranged form of amorphous InGaZnO₄ with OH, along the normal, after a modification (added HCl)", "what_changes": "the coverage, and with it the site", "about": "These values are gathered from the members' own records, and the series may have further members that aren't given here. A pair of members is compared in the methods that have both. The methods disagree on it if two put it in opposite orders, each by more than any stated margin, and it's otherwise too close to tell if one is within that margin. Signs are counted likewise. A percentage is null where the mean size is within the margin. Agreement between methods doesn't show that they're right.", "quantities": [{"quantity": "the least kick that takes it off, in eV", "methods_and_checks": ["Molecular dynamics in r²SCAN in VASP, on few k-points, with each threshold found to within 3%. Where surfaces are compared, each has one site, chosen for its few bonds to the host, and beside a foreign atom if any is. It needn't be the easiest site. A group's atoms all get the same velocity, and the threshold for a recoil of just one of them could be quite different. A sample was searched again in other functionals. Three thresholds in r²SCAN were checked against electron-beam damage. A threshold's largest part is the energy to free an atom, which was checked by 24 elements' cohesive energies, without zero-point or spin–orbit terms. In r²SCAN those are a mean of 0.36 eV (6%) off, and the differences between elements 0.51 eV (25%), of which 94% have the right sign. The three thresholds meet the marks that were set beforehand, and those differences miss theirs, of 20%. Neither check has a surface of this sort, so it's unchecked."], "members": [{"member": "1 in the cell, or 0.9 per nm²: Cl from atom 101, with 1 bond to In", "note": "Its own record lists doubts.", "r²SCAN": 4.72}, {"member": "2 in the cell, or 1.7 per nm²: Cl from atom 104, with 1 bond to Ga", "r²SCAN": 5.18}, {"member": "4 in the cell, or 3.4 per nm²: Cl from atom 89, with 1 bond to Zn", "note": "Its own record lists doubts.", "r²SCAN": 5.56}]}, {"quantity": "the frozen removal energy, in eV", "methods_and_checks": ["In VASP, on few k-points. The energy to take the kicked atoms far away with every atom frozen, theirs and the slab's, as single points on the r²SCAN structure. The slab and the free atoms are each neutral, and each the lowest that a few starting spins led to. The other methods start from r²SCAN's electronic states, and only rVV10 has long-range dispersion. Nothing relaxes, so it's more than a desorption energy. It can't be measured."], "members": [{"member": "1 in the cell, or 0.9 per nm²: Cl from atom 101, with 1 bond to In", "note": "Its own record lists doubts.", "r²SCAN": 4.24, "r²SCAN+rVV10": 4.34, "PBEsol": 4.18, "RPBE": 3.77, "HSE06": 4.22}, {"member": "2 in the cell, or 1.7 per nm²: Cl from atom 104, with 1 bond to Ga", "r²SCAN": 4.59, "r²SCAN+rVV10": 4.7, "PBEsol": 4.7, "RPBE": 4.16, "HSE06": 4.6}, {"member": "4 in the cell, or 3.4 per nm²: Cl from atom 89, with 1 bond to Zn", "note": "Its own record lists doubts.", "r²SCAN": 4.54, "r²SCAN+rVV10": 4.63, "PBEsol": 4.54, "RPBE": 4.09, "HSE06": 4.6}], "agreement": {"margin": 0.1, "all methods": {"on_each_member's_sign": {"agree": 3, "disagree": 0}, "on_each_pair's_order": {"agree": 2, "disagree": 0, "too_close_to_tell": 1}}, "r²SCAN+rVV10 against r²SCAN": {"on_each_member's_sign": {"agree": 3, "disagree": 0}, "on_each_pair's_order": {"agree": 2, "disagree": 0, "too_close_to_tell": 1}, "mean_difference": 0.1, "mean_absolute_difference_as_percent_of_the_mean_size": 2.2, "mean_absolute_difference_in_changes_between_members_as_percent_of_their_mean_size": 5.7}, "PBEsol against r²SCAN": {"on_each_member's_sign": {"agree": 3, "disagree": 0}, "on_each_pair's_order": {"agree": 2, "disagree": 0, "too_close_to_tell": 1}, "mean_difference": 0.0167, "mean_absolute_difference_as_percent_of_the_mean_size": 1.3, "mean_absolute_difference_in_changes_between_members_as_percent_of_their_mean_size": 48.6}, "RPBE against r²SCAN": {"on_each_member's_sign": {"agree": 3, "disagree": 0}, "on_each_pair's_order": {"agree": 2, "disagree": 0, "too_close_to_tell": 1}, "mean_difference": -0.45, "mean_absolute_difference_as_percent_of_the_mean_size": 10.1, "mean_absolute_difference_in_changes_between_members_as_percent_of_their_mean_size": 11.4}, "HSE06 against r²SCAN": {"on_each_member's_sign": {"agree": 3, "disagree": 0}, "on_each_pair's_order": {"agree": 2, "disagree": 0, "too_close_to_tell": 1}, "mean_difference": 0.0167, "mean_absolute_difference_as_percent_of_the_mean_size": 0.7, "mean_absolute_difference_in_changes_between_members_as_percent_of_their_mean_size": 22.9}}}]}